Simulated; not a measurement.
{"formula": "Fe3(SO4)2(OH)5·2H2O", "space_group": "P1", "property": "altermagnetism and spin splitting", "method": {"name": "r²SCAN+U+rVV10 (U = 2.5 eV on Fe)", "program": "dft", "known_error": "Its classing of a given order agreed with a second analysis for all 137 antiferromagnets in our tests, so it is as sure as the calculated order and structure."}, "notes": ["The remaining notes are on the crystal's structure and ground state.", "In our tests on oxides, the gap in r²SCAN with a U missed measured ones by 0.5 eV on average, and was about as often too wide as too narrow.", "r²SCAN+U+rVV10 can choose the wrong magnetic order, or give one to a crystal that really has none."], "caution": "The crystal's structure or ground state is in some doubt; see the notes after the results.", "structure": {"cell": {"a": 6.964, "b": 7.007, "c": 7.072, "alpha": 64.18, "beta": 63.08, "gamma": 62.95}, "sites": [["Fe", "1a", 0, 0, 0], ["Fe", "1a", 0.0041, 0.5253, 0.4784], ["Fe", "1a", 0.4943, 0.0137, 0.4959], ["H", "1a", 0.1299, 0.9594, 0.4499], ["H", "1a", 0.2932, 0.6988, 0.1731], ["H", "1a", 0.3017, 0.3109, 0.216], ["H", "1a", 0.3089, 0.7356, 0.7949], ["H", "1a", 0.6833, 0.2991, 0.1835], ["H", "1a", 0.7037, 0.3233, 0.7927], ["H", "1a", 0.7687, 0.7843, 0.7002], ["H", "1a", 0.901, 0.0921, 0.3944], ["H", "1a", 0.9079, 0.1582, 0.6356], ["S", "1a", 0.2985, 0.3269, 0.8059], ["S", "1a", 0.6772, 0.7002, 0.191], ["O", "1a", 0.1264, 0.7466, 0.2198], ["O", "1a", 0.1565, 0.1916, 0.9928], ["O", "1a", 0.157, 0.5156, 0.6701], ["O", "1a", 0.2564, 0.8988, 0.7557], ["O", "1a", 0.2647, 0.2807, 0.3747], ["O", "1a", 0.3867, 0.415, 0.8931], ["O", "1a", 0.4826, 0.8435, 0.3303], ["O", "1a", 0.4935, 0.1856, 0.6672], ["O", "1a", 0.5901, 0.6075, 0.1092], ["O", "1a", 0.7313, 0.7463, 0.607], ["O", "1a", 0.7369, 0.1354, 0.2299], ["O", "1a", 0.8152, 0.8388, 0.002], ["O", "1a", 0.821, 0.5154, 0.3263], ["O", "1a", 0.8702, 0.2592, 0.7382], ["O", "1a", 0.9675, 0.0236, 0.514]], "relaxed_in": "r²SCAN+U+rVV10 (U = 2.5 eV on Fe)", "starting_structure": "a calculated one from the Materials Cloud three-dimensional crystals database, as copied in the data set Massive Atomic Diversity"}, "values": {"is_altermagnet": false, "largest_spin_moment_within_a_sphere_μB": 4.02}, "ground_state": {"method": "r²SCAN+U+rVV10", "program": "dft", "energy_above_hull_meV_per_atom": 0, "magnetic_order": "antiferromagnetic"}, "notes_on_the_results": {"notes": ["In the calculated order, spins are opposed in all of the Fe1–Fe2 pairs at 3.56 Å and in all of the Fe2–Fe3 pairs at 3.64 Å. An element's sites are numbered as they come in the structure. The real crystal's pattern can be another.", "It isn't an altermagnet, since a translation takes one spin's atoms to the other's, which makes the two spins' bands the same at every k-point. None of the orders that were searched is one.", "The remaining notes are on the crystal's structure and ground state.", "The crystal's relaxation began in space group R3m with 29 atoms in the primitive cell, and didn't keep that symmetry.", "In rougher runs, whose k-points may differ, another magnetic order has nearly the lowest one's energy, and a gap in r²SCAN+U+rVV10 that is about 0.3 eV narrower."]}}